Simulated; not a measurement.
{"material": "amorphous Ca₄₀Si₃₈Al₂₂ oxynitride with 33% N", "nominal_atomic_percent": {"Al": 9.65, "Ca": 17.55, "N": 18.52, "O": 37.6, "Si": 16.67}, "how_its_cells_were_made": "The learned potential PET-MAD-S 1.6 cooled 6 melts of about 99 atoms (starting temperature 3700 to 4300 K) at 81 to 95 K/ps, with its pressure corrected to DFT's, to 45% of their starting temperature, and then to 300 K in a few ps. VASP, in r²SCAN+rVV10 without spin, then relaxed each glass's atoms and volume at 0 K. Springs kept the hot anions from pairing. So fast a quench leaves more disorder than a real glass has, and the composition may really crystallise or unmix.", "cell": "Number 5 of 6. One cell's values scatter about the glass's.", "atoms_in_the_cell": {"Al": 10, "Ca": 17, "N": 18, "O": 37, "Si": 16}, "structure": {"method": "A learned potential's quench, last relaxed in r²SCAN+rVV10 by our DFT code.", "cubic_cell_side_angstrom": 10.898, "positions_angstrom": {"Al": [[1.92, 7.96, 7.71], [1.77, 0.33, 1.16], [8.3, 5.59, 9.19], [6.43, 1.49, 6.98], [7.68, 0.08, 9.82], [2.98, 5.28, 0.87], [0.72, 3.25, 1.28], [4.14, 1.96, 4.75], [10.35, 6.35, 6.99], [0.3, 9.15, 2.97]], "Ca": [[8.57, 10.07, 2.28], [7.96, 6.18, 1.52], [2.8, 9.53, 4.58], [6.85, 5.09, 5.78], [3.15, 8.19, 1.17], [1.39, 5.94, 3.42], [4.7, 9.53, 7.32], [4.86, 5.49, 9.63], [4.48, 1.66, 10.1], [10.39, 9.44, 9.13], [6.45, 2.81, 2.64], [5.92, 7.78, 3.51], [7.86, 8.79, 6.35], [1.78, 1.32, 7.22], [9.57, 2.89, 6.43], [1.13, 1.47, 3.84], [1.03, 5.16, 9.56]], "N": [[10.5, 2.91, 10.69], [5.3, 0.76, 3.9], [1.05, 0.51, 10.03], [10.35, 7.49, 5.5], [3.99, 3.85, 0.45], [5.0, 9.49, 2.02], [9.73, 5.61, 3.34], [2.58, 3.5, 7.71], [7.78, 3.89, 9.82], [6.5, 10.76, 6.38], [7.38, 3.09, 7.12], [4.11, 3.42, 3.42], [4.78, 5.19, 7.14], [2.24, 5.41, 5.61], [3.6, 6.15, 2.34], [2.04, 2.11, 1.63], [4.78, 1.48, 1.44], [6.62, 1.25, 8.95]], "O": [[9.56, 5.48, 10.5], [2.84, 10.8, 2.71], [4.96, 9.17, 5.03], [0.09, 4.71, 7.16], [5.62, 8.76, 10.3], [1.95, 8.97, 9.14], [3.02, 10.31, 0.19], [9.35, 0.49, 10.03], [4.73, 6.06, 4.74], [5.23, 3.36, 8.8], [8.02, 9.22, 9.31], [7.81, 7.03, 4.68], [9.84, 9.72, 6.97], [6.18, 5.17, 2.87], [2.91, 6.36, 10.36], [7.11, 10.64, 0.58], [1.69, 8.16, 2.99], [0.24, 10.46, 1.82], [7.34, 9.75, 4.06], [1.46, 9.18, 6.5], [7.09, 6.65, 9.91], [6.24, 8.01, 7.81], [0.15, 10.06, 4.51], [10.58, 1.84, 8.11], [7.25, 8.22, 1.48], [8.35, 3.29, 4.17], [1.24, 4.91, 1.12], [8.69, 6.12, 7.59], [9.68, 8.22, 2.98], [8.56, 3.88, 1.55], [3.4, 0.19, 8.53], [0.88, 2.89, 5.61], [0.47, 7.11, 8.21], [3.41, 7.5, 6.9], [4.82, 2.42, 6.39], [10.67, 3.1, 2.8], [2.8, 0.93, 5.25]], "Si": [[4.49, 0.16, 2.44], [3.73, 6.04, 6.12], [6.18, 9.31, 0.89], [6.93, 2.92, 8.74], [3.66, 2.75, 1.7], [4.25, 3.64, 7.44], [10.85, 9.13, 5.87], [6.05, 10.43, 4.8], [9.13, 3.88, 10.86], [4.57, 5.14, 3.27], [1.53, 4.14, 6.46], [9.35, 7.04, 4.14], [2.37, 10.46, 9.61], [6.78, 8.15, 9.29], [9.36, 4.0, 3.12], [10.61, 1.5, 9.68]]}}, "density": {"method": "The volume that VASP's r²SCAN+rVV10 gave after the learned potential's quench.", "known_error": "It was 4% from the measured density (root mean square) in 45 oxide glasses and dense films.", "g_per_cm3": 2.88}, "thermal_conductivity": {"method": "Calculated by the harmonic theory of Allen and Feldman, in r²SCAN+rVV10 without spin, by our plane-wave PAW DFT code. That relaxed the cell's atoms again at its volume, to 0.003 eV/Å, and found its force constants by perturbation theory, at 500 eV and Γ. They were interpolated to 4×4×4 wavevectors, with the long-ranged forces of the Born charges. A mode's diffusivity sums its couplings to the others by the heat flux, and we gave that sum's delta function a Gaussian's standard deviation of 1.4 meV, which is four spacings of the lower half of the modes. The modes have Bose–Einstein statistics, and the structure is frozen at every temperature. Anharmonicity, the long free paths of sound waves, any electrons' heat and a film's interfaces are left out.", "known_error": "It usually reads low, and it failed its check on films. For about 55 bulk oxide glasses at room temperature, it gave a median 0.8 of the measured value, and 0.65 to 1.1 for eight in ten. About a quarter of those were measured as diffusivities, which we multiplied by our own heat capacities. For 19 oxide and nitride films the median was 0.8 too, but that range was 0.5 to 1.6, and it predicted the changes between one laboratory's films no better than assuming none. In–Zn and In–Ga–Zn oxides read 0.45 to 0.75, and no oxide of Hf or Zr could be checked. Other temperatures are nearly unchecked, and the cold values can be much lower still, as Si₃N₄'s was at 100 K.", "at_300_k_w_per_m_k": 0.903, "along_x_y_and_z_at_300_k_w_per_m_k": [0.899, 0.904, 0.907], "by_temperature_w_per_m_k": {"100 K": 0.447, "150 K": 0.631, "200 K": 0.756, "250 K": 0.842, "300 K": 0.903, "400 K": 0.983, "500 K": 1.03, "600 K": 1.06}}, "dielectric_response": {"method": "Perturbation theory in r²SCAN+rVV10 by our DFT code, on a shifted 2×2×2 mesh, with the ions' part from the harmonic modes at Γ. One soft mode can dominate that part in a cell.", "known_error": "These weren't themselves checked against measurements. In 356 oxide cells both constants were a median 2% above those of a method in VASP, whose static constant erred by about 25% against measured oxides. That one was 1.6 to 1.8 times too high for five of nine films with much La or Zr, and only 0.4 to 0.6 of the four highest measured constants, those of Nb₂O₅, SrTa₂O₆, LaLuO₃ and a bismuth borate.", "electronic_dielectric_constant": 3.17, "static_dielectric_constant": 9.49, "mean_born_charges_e": {"Al": 2.52, "Ca": 2.37, "N": -2.25, "O": -1.94, "Si": 2.93}}, "run_times": ["r²SCAN+rVV10 relaxation, perturbation theory with a field and Allen–Feldman sums in our DFT code (98 atoms): 388 s on 16 vCPUs (AMD EPYC)."]}